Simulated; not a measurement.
{"formula": "La2NiCuBi4", "space_group": "P-4m2", "property": "plasma frequency and Fermi velocity", "method": {"name": "r²SCAN+rVV10", "program": "The DFT code and BoltzTraP2 26.3.1", "known_error": "In our tests on 28 metals, its plasma frequencies missed the measured ones by 13% in the median and were mostly too high, most of all in the magnets Fe and FeSn, at 1.7 and 2.6 times the measured."}, "notes": ["The sums over the Fermi surface are at 300 K, without spin–orbit coupling. The plasma frequency is Drude's, unscreened. All electrons are taken to have one mean free path λ, which isn't calculated. Correlations that make electrons heavier are left out."], "caution": "Some of these results are doubtful; see the notes after them.", "structure": {"cell": {"a": 4.575, "c": 9.975}, "sites": [["La", "2g", 0, 0.5, 0.2323], ["Ni", "1a", 0, 0, 0], ["Cu", "1b", 0.5, 0.5, 0], ["Bi", "1c", 0.5, 0.5, 0.5], ["Bi", "1d", 0, 0, 0.5], ["Bi", "2g", 0, 0.5, 0.8598]], "relaxed_in": "r²SCAN+rVV10", "starting_structure": "a calculated one from the Open Quantum Materials Database"}, "values": {"plasma_frequency_eV": 4.18, "rms_fermi_velocity_1e5_m_per_s": 6.07, "resistivity_times_mean_free_path_1e-16_ohm_m2": 19.7, "lowest_plasma_frequency_eV": 1.94, "highest_plasma_frequency_eV": 4.94, "resistivity_times_mean_free_path_along_best_axis_1e-16_ohm_m2": 14.8, "resistivity_times_mean_free_path_along_worst_axis_1e-16_ohm_m2": 60.2}, "ground_state": {"method": "r²SCAN+rVV10", "program": "dft", "energy_above_hull_meV_per_atom": 24, "magnetic_order": "none"}, "notes_on_the_results": {"notes": ["The plasma frequency is 4.94 eV in the ab plane and 1.94 along c, with a root mean square of 4.18. On their own k-mesh, these sums have 0.47 states per eV and atom at the Fermi level.", "The resistivity times λ is 14.8 × 10⁻¹⁶ Ω m² in the ab plane and 60.2 along c, with a harmonic mean of 19.7.", "A check of the slopes at some points suggests that the interpolation makes the plasma frequency about 3% too low."]}, "run_times": {"this_property": ["r²SCAN+rVV10 single point with band energies (8 atoms, 216 k-points, bands at 50 k-points): 26 s on 4 vCPUs (AMD EPYC).", "r²SCAN+rVV10 single point with band energies, 20 runs (8 atoms, 216 k-points): from 13 s (bands at 105 k-points) to 88 s (bands at 1,575 k-points) on 16 vCPUs (AMD EPYC), summing to 16 min.", "BoltzTraP2, band interpolation and Boltzmann transport, 5 runs (8 atoms, 5 bands): from 4 s (50 irreducible k-points) to 19 s (1,575 irreducible k-points) on 4 vCPUs (AMD EPYC), summing to 39 s.", "BoltzTraP2, band interpolation and Boltzmann transport, 2 runs (8 atoms, 5 bands): 84 s (4,200 irreducible k-points) and 12 min (11,634 irreducible k-points) on 32 vCPUs (AMD EPYC).", "Together these used 12 vCPU-hours."]}}